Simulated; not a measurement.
{"formula": "Fr2NiP2", "space_group": "Cmcm", "property": "spin–orbit splittings at the band edges", "method": {"name": "r²SCAN with spin–orbit coupling", "program": "dft", "known_error": "In our tests on 11 semiconductors with no atom heavier than tellurium, r²SCAN's split-off energies were typically 5% under the measured ones (in Carrier and Wei, arXiv:cond-mat/0403409), while its gaps are usually too narrow, and its spin splittings have had only one test against measurement (Sakano et al., arXiv:1205.3005)."}, "notes": ["The bands, and so the gap, were made self-consistent with spin–orbit coupling, with no atom moved.", "The crystal has an inversion, which with time reversal keeps every level twofold, so no band's spins are split.", "Coordinates of k are in the reciprocal axes of the conventional cell.", "The remaining notes are on the crystal's structure and ground state.", "Nearly all the compounds of Fr from which the hull is built are copies of like elements' compounds, so a missing competing phase is likelier than usual."], "caution": "The crystal's structure or ground state is in some doubt; see the notes after the results.", "values": {"r²SCAN_gap_without_the_coupling_eV": 0.69, "r²SCAN_gap_with_the_coupling_eV": 0.69, "valence_top_at": "Γ", "conduction_bottom_at": "near k = (0.36, 0.99, 0.3)", "valence_spin_splitting_meV": 0, "valence_spin_splitting_coefficient_α_eV_Å": 0, "conduction_spin_splitting_meV": 0, "conduction_spin_splitting_coefficient_α_eV_Å": 0}, "structure": {"cell": {"a": 7.045, "b": 14.691, "c": 5.93}, "sites": [["Fr", "4c", 0, 0.2134, 0.25], ["Fr", "4c", 0, 0.5907, 0.25], ["Ni", "4a", 0, 0, 0], ["P", "8g", 0.1543, 0.9134, 0.25]], "relaxed_in": "r²SCAN+rVV10", "starting_structure": "a guess, made by putting other elements into another crystal's structure, with its cell estimated from like compounds, by learned potentials and a fit to DFT's volumes"}, "ground_state": {"method": "r²SCAN+rVV10", "program": "dft", "energy_above_hull_meV_per_atom": 0, "magnetic_order": "none"}, "notes_on_the_results": {"notes": ["Without the coupling, neither edge is a threefold level that lies clear of the other bands, so no split-off energy is given.", "The remaining notes are on the crystal's structure and ground state.", "At its size, the gap in r²SCAN+rVV10 is typically 20 to 40% too narrow, by our tests, and can be under half the real one."]}, "run_times": {"this_property": ["r²SCAN single point, 2 runs (10 atoms): 13 s (36 k-points) and 43 s (120 k-points) on 4 vCPUs (Intel Xeon).", "r²SCAN single point with band energies (10 atoms, 90 k-points, bands at 97 k-points): 14 s on 16 vCPUs (Intel Xeon).", "r²SCAN single point with band energies (10 atoms, 90 k-points, bands at 21 k-points): 45 s on 4 vCPUs (Intel Xeon).", "r²SCAN+SOC single point with band energies (10 atoms, 48 k-points, with a search for the band edges over many further k-points): 7.5 min on 16 vCPUs (Intel Xeon).", "Together these used 2.2 vCPU-hours."]}}